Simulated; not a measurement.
{"material": "amorphous Ti₆₁Hf₃₁Pb₈ oxide", "nominal_atomic_percent": {"Hf": 10.62, "O": 65.75, "Pb": 2.74, "Ti": 20.89}, "how_its_cells_were_made": "The learned potential PET-MAD-S 1.6 cooled 6 melts of about 101 atoms (starting temperature 3700 to 4200 K) at 81 to 93 K/ps, with its pressure corrected to DFT's, to 45% of their starting temperature, and then to 300 K in a few ps. VASP, in r²SCAN+rVV10 without spin, then relaxed each glass's atoms and volume at 0 K. Springs kept the hot anions from pairing. So fast a quench leaves more disorder than a real glass has, and the composition may really crystallise or unmix.", "cells": 6, "density": {"method": "The volume that VASP's r²SCAN+rVV10 gave after the learned potential's quench.", "known_error": "It was 4% from the measured density (root mean square) in 45 oxide glasses and dense films.", "g_per_cm3": 6.23}, "thermal_conductivity": {"method": "Calculated by the harmonic theory of Allen and Feldman, in r²SCAN+rVV10 without spin, by our plane-wave PAW DFT code. That relaxed each cell's atoms again at its volume, to 0.003 eV/Å, and found its force constants by perturbation theory, at 500 eV and Γ. They were interpolated to 4×4×4 wavevectors, with the long-ranged forces of the Born charges. A mode's diffusivity sums its couplings to the others by the heat flux, and we gave that sum's delta function a Gaussian's standard deviation of 1.1 to 1.2 meV, which is four spacings of the lower half of the modes. The modes have Bose–Einstein statistics, and the structure is frozen at every temperature. Anharmonicity, the long free paths of sound waves, any electrons' heat and a film's interfaces are left out.", "known_error": "It usually reads low, and it failed its check on films. For about 55 bulk oxide glasses at room temperature, it gave a median 0.8 of the measured value, and 0.65 to 1.1 for eight in ten. About a quarter of those were measured as diffusivities, which we multiplied by our own heat capacities. For 19 oxide and nitride films the median was 0.8 too, but that range was 0.5 to 1.6, and it predicted the changes between one laboratory's films no better than assuming none. In–Zn and In–Ga–Zn oxides read 0.45 to 0.75, and no oxide of Hf or Zr could be checked. Other temperatures are nearly unchecked, and the cold values can be much lower still, as Si₃N₄'s was at 100 K.", "numerical_tests": "In tests on three to fourteen oxide cells each, other k-points, a higher cutoff or HSE06 moved the value at 300 K by under 2%. Twice the atoms moved Al₂O₃'s by 2%, and SiO₂'s by −1 ± 8%. VASP's force constants, with our own sum, agreed within 3% in two cells.", "at_300_k_w_per_m_k": 0.899, "its_standard_error_over_the_cells": 0.02, "by_cell_at_300_k_w_per_m_k": {"1": 0.958, "2": 0.88, "3": 0.892, "4": 0.848, "5": 0.914, "6": 0.904}, "thermal_diffusivity_at_300_k_mm2_per_s": 0.352, "by_temperature_w_per_m_k": {"100 K": 0.39, "150 K": 0.576, "200 K": 0.719, "250 K": 0.824, "300 K": 0.899, "400 K": 0.995, "500 K": 1.05, "600 K": 1.08}}, "minimum_thermal_conductivity": {"method": "Cahill and Pohl's formula, for comparison, with the speeds of sound from Voigt's averages of VASP's r²SCAN+rVV10 elastic constants. For those a learned potential proposed how the ions follow a strain.", "known_error": "For about 75 oxides and nitrides, the value at 300 K was a median 1.0 times the measured one, and 0.7 to 1.6 for eight in ten. Such cells' Young's moduli average about a fifth under the measured ones, so the speeds are probably a tenth low.", "longitudinal_and_transverse_speeds_km_per_s": [5.18, 2.7], "at_300_k_w_per_m_k": 0.99, "at_high_temperature_w_per_m_k": 1.1}, "thermodynamics": {"method": "Our harmonic sums over the same r²SCAN+rVV10 modes of our DFT code, at constant volume.", "known_error": "They weren't checked against measurements. They leave out anharmonicity, expansion, the glass transition and the configurational entropy.", "heat_capacity_j_per_g_k": {"100 K": 0.161, "150 K": 0.248, "200 K": 0.319, "250 K": 0.371, "300 K": 0.41, "400 K": 0.46, "500 K": 0.489, "600 K": 0.506}, "vibrational_entropy_at_300_k_j_per_k_and_mole_of_atoms": 19.1, "zero_point_energy_mev_per_atom": 70.6}, "vibrations": {"method": "Our sums over the same harmonic r²SCAN+rVV10 modes and Allen–Feldman diffusivities of our DFT code, with the cells pooled. A participation ratio is 1 where all atoms share a mode's energy equally.", "known_error": "They weren't checked against measurements. In four cells of various glasses, VASP's wavenumbers agreed within about 5 cm⁻¹ (root mean square). So small a cell describes the lowest band poorly, and overstates a localised mode's participation ratio.", "columns": ["per cent of the modes", "their mean diffusivity in mm²/s", "per cent of the conductivity at 300 K", "their mean participation ratio at Γ", "per cent of the infrared intensity at Γ, by the Born charges of every cell"], "by_wavenumber_per_cm": {"0 to 50": [2.0, 0.644, 5.0, 0.07, 0.1], "50 to 100": [6.7, 0.416, 10.6, 0.15, 0.9], "100 to 150": [7.9, 0.376, 11.0, 0.28, 2.1], "150 to 200": [8.0, 0.358, 10.3, 0.39, 3.5], "200 to 250": [8.2, 0.346, 9.8, 0.42, 5.8], "250 to 300": [8.2, 0.358, 9.7, 0.44, 9.3], "300 to 350": [7.8, 0.354, 8.7, 0.42, 10.8], "350 to 400": [7.5, 0.345, 7.5, 0.42, 11.1], "400 to 450": [7.4, 0.322, 6.5, 0.41, 11.2], "450 to 500": [7.1, 0.314, 5.6, 0.38, 10.0], "500 to 550": [6.5, 0.298, 4.5, 0.36, 10.2], "550 to 600": [5.4, 0.281, 3.2, 0.32, 8.3], "600 to 650": [4.6, 0.292, 2.5, 0.32, 5.6], "650 to 700": [3.0, 0.295, 1.5, 0.29, 4.0], "700 to 750": [2.9, 0.325, 1.4, 0.29, 2.4], "750 to 800": [3.2, 0.302, 1.3, 0.27, 1.9], "800 to 850": [2.3, 0.255, 0.7, 0.19, 1.6], "850 to 900": [1.0, 0.116, 0.1, 0.08, 0.6], "900 to 950": [0.4, 0.129, 0.0, 0.04, 0.6]}}, "dielectric_response": {"method": "Perturbation theory in r²SCAN+rVV10 by our DFT code, on a shifted 2×2×2 mesh, with the ions' part from the harmonic modes at Γ. One soft mode can dominate that part in a cell, so these are medians over every cell.", "known_error": "These weren't themselves checked against measurements. In 356 oxide cells both constants were a median 2% above those of a method in VASP, whose static constant erred by about 25% against measured oxides. That one was 1.6 to 1.8 times too high for five of nine films with much La or Zr, and only 0.4 to 0.6 of the four highest measured constants, those of Nb₂O₅, SrTa₂O₆, LaLuO₃ and a bismuth borate.", "electronic_dielectric_constant": 5.13, "static_dielectric_constant": 29.9, "mean_born_charges_e": {"Hf": 5.34, "O": -2.61, "Pb": 3.39, "Ti": 5.05}}, "run_times": ["r²SCAN+rVV10 relaxation, perturbation theory with a field and Allen–Feldman sums in our DFT code, 6 runs (99 to 102 atoms): 581 to 708 s each on 16 vCPUs (AMD EPYC)."]}